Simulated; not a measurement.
{"formula": "Y3Zn", "space_group": "Cmcm", "property": "plasma frequency and Fermi velocity", "method": {"name": "r²SCAN", "program": "The DFT code and BoltzTraP2 26.3.1", "known_error": "In our tests on 28 metals, its plasma frequencies missed the measured ones by 13% in the median and were mostly too high, most of all in the magnets Fe and FeSn, at 1.7 and 2.6 times the measured."}, "notes": ["BoltzTraP2 interpolated the bands from 257 irreducible k-points. The sums over the Fermi surface are at 300 K, without spin–orbit coupling. The plasma frequency is Drude's, unscreened. All electrons are taken to have one mean free path λ, which isn't calculated. Correlations that make electrons heavier are left out.", "These are the figures of the magnetic order that is given, and can change much with that order.", "The remaining notes are on the crystal's structure and ground state.", "r²SCAN can give a metal moments that are too large, or that the real one lacks, and can choose the wrong order."], "values": {"plasma_frequency_eV": 1.94, "rms_fermi_velocity_1e5_m_per_s": 2.26, "resistivity_times_mean_free_path_1e-16_ohm_m2": 34.0, "lowest_plasma_frequency_eV": 1.18, "highest_plasma_frequency_eV": 2.78, "resistivity_times_mean_free_path_along_best_axis_1e-16_ohm_m2": 17.9, "resistivity_times_mean_free_path_along_worst_axis_1e-16_ohm_m2": 71.4}, "structure": {"cell": {"a": 3.714, "b": 12.71, "c": 9.698}, "sites": [["Y", "4c", 0, 0.0628, 0.25], ["Y", "8f", 0, 0.3664, 0.0557], ["Zn", "4c", 0, 0.7495, 0.25]], "relaxed_in": "r²SCAN", "starting_structure": "a calculated one from the Alexandria database"}, "ground_state": {"method": "r²SCAN", "program": "dft", "energy_above_hull_meV_per_atom": 31, "magnetic_order": "antiferromagnetic"}, "notes_on_the_results": {"notes": ["The plasma frequency is 2.78 eV along a, 1.49 along b and 1.18 along c, with a root mean square of 1.94. On their own k-mesh, these sums have 0.81 states per eV and atom at the Fermi level.", "The resistivity times λ is 17.9 × 10⁻¹⁶ Ω m² along a, 54.2 along b and 71.4 along c, with a harmonic mean of 34.0."]}, "run_times": {"this_property": ["r²SCAN single point with band energies, 3 runs (8 atoms, 432 k-points, spin-polarised): from 62 s (bands at 96 k-points) to 82 s (bands at 257 k-points) on 16 vCPUs (Intel Xeon), summing to 3.7 min.", "BoltzTraP2, band interpolation and Boltzmann transport, 2 runs (8 atoms, 16 bands): 6 s (96 irreducible k-points) and 6 s (257 irreducible k-points) on 4 vCPUs (AMD EPYC).", "Together these used 61 vCPU-minutes."]}}